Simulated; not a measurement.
{"formula": "MnTiTaO6", "space_group": "P4_2nm", "property": "band gap and magnetic moments under pressure", "method": {"name": "r²SCAN+U (U = 1.7 eV on Mn and 1.4 eV on Ti), from cells of slightly less and more volume with the shape and atoms relaxed, at 0 K", "program": "dft", "known_error": "In our tests of r²SCAN on nine mostly stiff crystals without moments, the gap's dE/d ln V was on average 1.0 eV from the measured one and its dE/dP 7 meV per GPa, though a soft crystal's error per GPa can be many times that, and those tests say nothing of a magnet's slopes."}, "notes": ["The slopes leave out spin–orbit coupling, which can change them.", "The remaining notes are on the crystal's structure and ground state.", "In our tests on oxides, the gap in r²SCAN with a U missed measured ones by 0.5 eV on average, and was about as often too wide as too narrow.", "r²SCAN+U can choose the wrong magnetic order, or give one to a crystal that really has none."], "caution": "Some of these results are doubtful; see the notes after them.", "values": {"gap_slope_with_pressure_meV_per_GPa": null, "gap_slope_with_log_volume_eV": null, "least_direct_gap_slope_with_log_volume_eV": null, "log_moment_slope_with_log_volume": null, "hydrostatic_bulk_modulus_GPa": null}, "structure": {"cell": {"a": 4.7, "c": 8.914}, "sites": [["Mn", "2a", 0, 0, 0], ["Ti", "2a", 0, 0, 0.3334], ["Ta", "2a", 0, 0, 0.6651], ["O", "4c", 0.1872, 0.1872, 0.4961], ["O", "4c", 0.1947, 0.1947, 0.1652], ["O", "4c", 0.1962, 0.1962, 0.8322]], "relaxed_in": "r²SCAN+U (U = 1.7 eV on Mn and 1.4 eV on Ti)", "starting_structure": "a calculated one from the Alexandria database"}, "ground_state": {"method": "r²SCAN+U", "program": "dft", "energy_above_hull_meV_per_atom": 15, "band_gap_eV": 1.22, "band_gap_with_spin_orbit_eV": 1.22, "magnetic_order": "antiferromagnetic"}, "notes_on_the_results": {"notes": ["Under pressure the cell has a strain that costs next to nothing, so no slope is given.", "Its elastic constants didn't settle whether the structure is mechanically stable, and these results are for it with its symmetry kept."]}, "run_times": {"this_property": ["r²SCAN+U relaxation in a fixed cell, 5 runs (36 atoms, 108 k-points, spin-polarised): from 2.5 min (5 steps) to 5.4 min (12 steps) on 16 vCPUs (AMD EPYC), summing to 20 min."]}}